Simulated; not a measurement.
{"formula": "Hf3Ni3Sb4", "space_group": "I-43d", "property": "orbital make-up of the electronic states", "method": {"name": "r²SCAN, with Löwdin's projections of the states", "program": "our DFT code", "known_error": "In our tests on 61 crystals, our DFT code and VASP agreed within 0.05 eV on a centre and 1 point on a share nine times in ten, but another choice of orbitals often changes a share by 10 to 60% of itself, and typically moves a centre by 0.1 eV, or by 0.3 for an early metal's d and 0.7 for a metal's p."}, "notes": ["Our DFT code projects the states on free atoms' orbitals, made orthogonal by Löwdin's method, and our own script averages over energy, so counts and shares are approximate.", "A shell's centre is the mean energy of the middle 80% of its filled states, over all its element's atoms, and its marks are the means around their 10% and 90% points. Its count includes its share of the bonds, so a formally empty shell has one too.", "Energies are from the valence-band top, and states are counted down to −12 eV, or −17 for Hf 5d, Sb 5s and Sb 5p. A shell may have gaps between its marks, so its centre is a mean and needn't be a level. Weight in a distant band can pull a mark far out, and the centre too.", "The shares of the highest filled and the lowest empty state are means over any states that are degenerate with them. Those within 0.3 eV can differ, since a flatter band nearby can outweigh that state.", "The rest of the states lies in shells that aren't named, such as most elements' outer s, or in no orbital, as between the atoms. Most metals' empty p shells aren't projected on, so their neighbours' counts and shares take in part of that weight.", "These states are calculated without spin–orbit coupling, which would split Hf 5d and Sb 5p."], "caution": "The crystal's structure or ground state is in some doubt; see the notes after the results.", "values": {"filled_shells": {"Hf 5d": {"electrons_per_atom": 3.1, "centre_eV": -2.59, "lower_mark_eV": -7.4, "upper_mark_eV": -0.5}, "Ni 3d": {"electrons_per_atom": 8.9, "centre_eV": -2.19, "lower_mark_eV": -3.5, "upper_mark_eV": -1.0}, "Sb 5s": {"electrons_per_atom": 1.5, "centre_eV": -9.89, "lower_mark_eV": -11.5, "upper_mark_eV": -4.8}, "Sb 5p": {"electrons_per_atom": 3.7, "centre_eV": -3.53, "lower_mark_eV": -6.3, "upper_mark_eV": -0.7}}, "shares_within_0.3_eV_of_the_valence_band_top_percent": {"Sb 5p": 38, "Hf 5d": 31, "Ni 3d": 24, "Sb 5s": 1, "the rest": 6}, "shares_within_0.3_eV_of_the_conduction_band_bottom_percent": {"Hf 5d": 55, "Ni 3d": 24, "Sb 5p": 10, "Sb 5s": 1, "the rest": 10}, "shares_of_the_highest_filled_state_percent": {"Sb 5p": 42, "Hf 5d": 34, "Ni 3d": 13, "Sb 5s": 1, "the rest": 9}, "shares_of_the_lowest_empty_state_percent": {"Hf 5d": 53, "Ni 3d": 31, "Sb 5p": 8, "the rest": 8}}, "structure": {"cell": {"a": 9.045}, "sites": [["Hf", "12a", 0.375, 0, 0.25], ["Ni", "12b", 0.875, 0, 0.25], ["Sb", "16c", 0.0818, 0.0818, 0.0818]], "relaxed_in": "r²SCAN", "starting_structure": "a calculated one from the Materials Project"}, "ground_state": {"method": "r²SCAN", "program": "our DFT code", "energy_above_hull_meV_per_atom": 47, "magnetic_order": "none"}, "notes_on_the_results": {"notes": ["The remaining notes are on the crystal's structure and ground state.", "Without spin–orbit coupling, a narrow gap in r²SCAN of a compound of Sb, Te, Hg or Tl can be too wide as well as too narrow."]}, "run_times": {"this_property": ["Our DFT code, r²SCAN single point with density of states (20 atoms, 5×5×5 k-mesh, 9×9×9 k-mesh for the density of states): 84 s on 16 vCPUs (Intel Xeon)."]}}